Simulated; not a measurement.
{"molecule": "CoF2", "what": "How cobalt difluoride ionises, takes up an electron and breaks into ions, in the gas", "formula": "CoF2", "about": "Each species is calculated as one molecule in vacuum, in its lowest form found. Molecules are chosen to fill series, and some have never been made.", "series": ["The ions of MF2, in the gas", "The ions of CoFX, in the gas", "The ions of CoX2, in the gas", "The ions of Co(EtCp)₂₋ₙFₙ, in the gas", "The ions of CoH₂₋ₙFₙ, in the gas", "The ions of CoFₙ, in the gas", "The ions of CoF₂₋ₙClₙ, in the gas", "The ions of CoF₂₋ₙ(NH2)ₙ, in the gas", "The ions of CoF₂₋ₙ(OH)ₙ, in the gas", "The ions of CoF₂₋ₙ(iPr-amd)ₙ, in the gas", "Ions by the loss of F from MF2, in the gas", "Ions by the loss of F from CoFX, in the gas", "Ions by the loss of X from CoFX, in the gas", "Ions by the loss of X from CoX2, in the gas", "Ions by the loss of F from CoFₙ, in the gas"], "method": {"program": "PySCF 2.15.1, with density fitting. Our own code converges most of its orbitals, by direct minimisation, moves the atoms, and does some of its sums in a faster order.", "structures": "Relaxed in ωB97X-D3(BJ) and def2-TZVP (def2-SVP on C and H past 12 atoms), with core potentials beyond Kr, and with diffuse s and p functions for an anion. Differences of its forces gave the harmonic vibrations. Hirshfeld's charges and spins rest on spherical, spin-restricted Hartree–Fock atoms in their ground configurations, with fractional fillings.", "search": "A neutral's shapes, conformers and spins were searched with the learned potential OrbMol-v2, and then with DFT. Each ion was relaxed in its likely spins, first in def2-SVP, from the neutral's structure, from forms that the potential proposed and, with up to 8 atoms, from stretched and bent ones. It's the lowest form that any start reached, even if its bonds changed. Other isomers weren't searched for, and may lie lower.", "energies": "Differences of single points on those structures, with all electrons and scalar relativity (X2C), in x2c-TZVPPall with diffuse s, p and d functions (on H, x2c-TZVPall with a diffuse s). Each electronic state is the lowest found in ωB97X-D3(BJ), and the other methods start from it. Open shells are unrestricted, and so is a singlet where that was found to lower it. The main method is ωB97M-V, whose VV10 term is added after convergence, and B2GP-PLYP is a double hybrid. Each species has the spin that is lowest in ωB97M-V, unless all three other functionals put another lower. PBE0, and r²SCAN more so, tend to spread a hole or an extra electron too widely, which makes such ions too stable. An anion counts only if it holds its electron, in ωB97M-V and at its own structure, since the energy of one that doesn't depends on the basis.", "CCSD(T)": "On BHandHLYP's determinant of the same state, in x2c-QZVPPall with diffuse s to f functions (on H, x2c-TZVPPall with diffuse s and p). The empty orbitals are cut to the natural ones with fillings over about 10⁻⁴, and MP2 adds the rest. The valence is correlated, with the outer core of groups 1 to 12 and the filled d shell of groups 13 and 14. It isn't extrapolated to a complete basis.", "shared_terms": "Every method's value includes the same spin–orbit shift, from two-component X2C with Boettger's screening, in a split-valence basis, with 30% exact and 70% non-collinear Slater exchange, whose spin part is scaled where a transition metal's spin would otherwise change. In tests that scaling itself lowered a state by up to 0.14 eV (2% of an ionisation energy), and which states had it isn't recorded. The shift can also miss much of a degenerate level's lowering, which matters most in small radicals of heavy metals. Adiabatic values and thresholds are for 0 K, with the same unscaled zero-point energies. Vertical ones have none. An affinity is positive where the anion lies below the neutral.", "neutrals_whose_search_was_refined_in_PBE0-D3(BJ)_in_dft": ["CoF2", "CoF"]}, "checks_against_measurements": ["On 24 measured vertical ionisation energies of transition metals' compounds (d⁰ and d¹⁰ halides and oxides, metallocenes and two carbonyls), ωB97M-V is off by a mean of 0.22 eV (2.3%), which passes the limit of 5% that was set beforehand, as do its trends. It had no case like this one, so this counts as unchecked.", "On 23 measured adiabatic ionisation energies of transition metals' compounds (small oxides, carbonyls, Cp compounds and three monofluorides), ωB97M-V is off by a mean of 0.22 eV (2.9%), which passes the limit of 5% that was set beforehand, as do its trends. It had no case like this one, so this counts as unchecked.", "On 36 measured adiabatic electron affinities of transition metals' compounds (mostly oxides and carbonyls, with only two halides), ωB97M-V is off by a mean of 0.20 eV (9.8%), which passes the limit of 12% that was set beforehand, as do its trends. It had no case like this one, so this counts as unchecked.", "On 14 measured vertical detachment energies (two thirds of them of metal halides' closed-shell anions), ωB97M-V is off by a mean of 0.13 eV (2.7%), but that is too few to judge. It gave no value for 1 more. Its mean signed error is -2.0%, and its largest is 0.22 eV. Its differences between related molecules are 17% off, and 5 of the 5 that are clearly not zero have the right sign. The other methods' mean errors are PBE0-D3(BJ) 11.1% on 14, r²SCAN-D4 15.0% on 14, B2GP-PLYP-D3(BJ) 5.4% on 14, CCSD(T) 1.2% on 14.", "On 16 measured thresholds of dissociative ionisation (of halomethanes, three hydrides and three carbonyls), ωB97M-V is off by a mean of 0.25 eV (2.1%), which passes the limit of 3% that was set beforehand, as do its trends. It had no case like this one, so this counts as unchecked.", "Vertical affinities and the other thresholds have no check of their own."], "check_of_the_search": "120 of these molecules, of up to 25 atoms, were drawn at random and calculated again from other starts, with twice the search. Of 63 main-group ones, 59 kept their ionisation energies and adiabatic affinity within 0.05 eV (about 0.5% of an ionisation energy), and in 1 a value changed by over 0.2 eV or only one search found the ion. Of 57 with a transition metal, 54 kept their ionisation energies and adiabatic affinity within 0.05 eV (about 0.5% of an ionisation energy), and in none a value changed by over 0.2 eV or only one search found the ion.", "check_in_a_second_code": "Psi4 1.11 repeated ωB97M-V's single points for 56 small molecules drawn at random, from its own first guess and with no search for the electronic state. Of 99 adiabatic ionisation energies and affinities, 88 agree within 0.02 eV (about 0.2% of an ionisation energy, or 1% of an affinity), and 9 differ by over 0.1 eV. In 8 of those Psi4's total energies are the higher, as they would be if it stopped in a higher state. The median difference is 0.3 meV. ", "doubts": ["Some of these results are doubtful; see the notes after them."], "ionisation": {"vertical_ionisation_energy": {"eV": {"ωB97M-V": 11.48, "PBE0-D3(BJ)": 11.25, "r²SCAN-D4": 10.7, "B2GP-PLYP-D3(BJ)": 11.58, "CCSD(T)": 11.43}, "agreement": "They agree on its sign, and span 0.88 eV (8% of ωB97M-V's).", "of_which_eV": {"spin–orbit": 0.0}}, "adiabatic_ionisation_energy": {"eV": {"ωB97M-V": 11.25, "PBE0-D3(BJ)": 11.02, "r²SCAN-D4": 10.52, "B2GP-PLYP-D3(BJ)": 11.34, "CCSD(T)": 11.16}, "agreement": "They agree on its sign, and span 0.82 eV (7% of ωB97M-V's).", "of_which_eV": {"zero-point": 0.01, "spin–orbit": 0.0}}, "the_ion's_relaxation_from_the_neutral's_structure_in_ωB97M-V_eV": -0.23, "the_orbital_that_is_emptied_in_ωB97M-V": {"percent_on": {"Co 3d": 91, "F 2p": 9}, "rms_radius_Å": 0.8, "without_that_electron_it_is_a": "quintet"}}, "attachment": {"vertical_electron_affinity": {"eV": {"ωB97M-V": 1.87, "PBE0-D3(BJ)": 1.8, "r²SCAN-D4": 2.09, "B2GP-PLYP-D3(BJ)": 1.63, "CCSD(T)": 1.89}, "agreement": "They agree on its sign, and span 0.46 eV (25% of ωB97M-V's).", "of_which_eV": {"spin–orbit": 0.0}}, "adiabatic_electron_affinity": {"eV": {"ωB97M-V": 1.95, "PBE0-D3(BJ)": 1.83, "r²SCAN-D4": 2.1, "B2GP-PLYP-D3(BJ)": 1.67, "CCSD(T)": 1.89}, "agreement": "They agree on its sign, and span 0.43 eV (22% of ωB97M-V's).", "of_which_eV": {"zero-point": 0.02, "spin–orbit": 0.0}}, "anion's_vertical_detachment_energy": {"eV": {"ωB97M-V": 2.05, "PBE0-D3(BJ)": 1.97, "r²SCAN-D4": 2.26, "B2GP-PLYP-D3(BJ)": 1.77, "CCSD(T)": 2.03}, "agreement": "They agree on its sign, and span 0.49 eV (24% of ωB97M-V's).", "of_which_eV": {"spin–orbit": 0.0}}, "the_ion's_relaxation_from_the_neutral's_structure_in_ωB97M-V_eV": -0.06, "the_extra_electron's_orbital_in_the_relaxed_anion_in_ωB97M-V": {"percent_on": {"Co 3d": 51, "Co 4s": 47}, "rms_radius_Å": 1.5, "without_that_electron_it_is_a": "quartet"}}, "breaking": {"a_threshold_is": "The least energy that an electron has to bring, for two parts at rest in their lowest forms. An ion can appear later than that, since no barrier or rate of breaking is calculated, and attachment happens only at the molecule's resonances, which aren't calculated either. A negative threshold means that the step gives out energy. To break a bond into neutrals or an ion pair, an electron usually has to excite the molecule first, which can take several eV more than the energy given. Only the breaks that are listed were calculated, and another, such as one within a ligand or the loss of H2 or HX, may need less.", "breaks": [{"parts": [{"species": "CoF", "name": "cobalt monofluoride", "spins": {"CoF": "triplet", "CoF⁺": "quartet", "CoF⁻": "quartet"}, "in_ωB97M-V_eV": {"adiabatic ionisation energy": 8.71, "adiabatic electron affinity": 1.41}}, {"species": "F", "name": "fluorine atom", "spins": {"F": "doublet", "F⁺": "triplet", "F⁻": "singlet"}, "in_ωB97M-V_eV": {"adiabatic ionisation energy": 17.43, "adiabatic electron affinity": 3.34}}], "thresholds": [{"bond dissociation energy at 0 K": "CoF2 → CoF + F", "eV": {"ωB97M-V": 5.25, "PBE0-D3(BJ)": 5.29, "r²SCAN-D4": 5.32, "B2GP-PLYP-D3(BJ)": 5.51, "CCSD(T)": 5.54}, "agreement": "They agree on its sign, and span 0.29 eV (6% of ωB97M-V's).", "of_which_eV": {"zero-point": -0.07, "spin–orbit": -0.09}}, {"dissociative ionisation": "e⁻ + CoF2 → CoF⁺ + F + 2 e⁻", "eV": {"ωB97M-V": 13.96, "PBE0-D3(BJ)": 13.92, "r²SCAN-D4": 14.11, "B2GP-PLYP-D3(BJ)": 13.98, "CCSD(T)": 14.1}, "agreement": "They agree on its sign, and span 0.19 eV (1% of ωB97M-V's).", "of_which_eV": {"zero-point": -0.06, "spin–orbit": -0.01}, "dissociation_energy_of_CoF2⁺_into_these_in_ωB97M-V_eV": 2.7}, {"dissociative ionisation": "e⁻ + CoF2 → CoF + F⁺ + 2 e⁻", "eV": {"ωB97M-V": 22.68, "PBE0-D3(BJ)": 22.72, "r²SCAN-D4": 22.84, "B2GP-PLYP-D3(BJ)": 22.88, "CCSD(T)": 22.86}, "agreement": "They agree on its sign, and span 0.20 eV (1% of ωB97M-V's).", "of_which_eV": {"zero-point": -0.07, "spin–orbit": -0.09}, "dissociation_energy_of_CoF2⁺_into_these_in_ωB97M-V_eV": 11.43}, {"dissociative attachment": "e⁻ + CoF2 → CoF⁻ + F", "eV": {"ωB97M-V": 3.84, "PBE0-D3(BJ)": 3.81, "r²SCAN-D4": 3.78, "B2GP-PLYP-D3(BJ)": 3.94, "CCSD(T)": 3.94}, "agreement": "They agree on its sign, and span 0.16 eV (4% of ωB97M-V's).", "of_which_eV": {"zero-point": -0.07, "spin–orbit": -0.01}, "dissociation_energy_of_CoF2⁻_into_these_in_ωB97M-V_eV": 5.78}, {"dissociative attachment": "e⁻ + CoF2 → CoF + F⁻", "eV": {"ωB97M-V": 1.91, "PBE0-D3(BJ)": 2.07, "r²SCAN-D4": 2.03, "B2GP-PLYP-D3(BJ)": 2.16, "CCSD(T)": 2.19}, "agreement": "They agree on its sign, and span 0.28 eV (15% of ωB97M-V's).", "of_which_eV": {"zero-point": -0.07, "spin–orbit": -0.09}, "dissociation_energy_of_CoF2⁻_into_these_in_ωB97M-V_eV": 3.86}, {"ion pair": "e⁻ + CoF2 → CoF⁺ + F⁻ + e⁻", "eV": {"ωB97M-V": 10.62, "PBE0-D3(BJ)": 10.7, "r²SCAN-D4": 10.83, "B2GP-PLYP-D3(BJ)": 10.63, "CCSD(T)": 10.76}, "agreement": "They agree on its sign, and span 0.21 eV (2% of ωB97M-V's).", "of_which_eV": {"zero-point": -0.06, "spin–orbit": -0.01}}]}], "notes": ["In ωB97M-V the lowest dissociative ionisation here is e⁻ + CoF2 → CoF⁺ + F + 2 e⁻, at 13.96 eV. It's the lowest in the other methods too.", "In ωB97M-V the lowest dissociative attachment here is e⁻ + CoF2 → CoF + F⁻, at 1.91 eV. It's the lowest in the other methods too."]}, "structures": [{"species": "CoF2", "spin": "quartet", "⟨S²⟩_in_ωB97M-V": 3.76, "in_ωB97X-D3(BJ)": {"parts": [{"part": "Co", "count": 1, "Hirshfeld_charge_e": 0.65, "Hirshfeld_spin": 2.77}, {"part": "F", "count": 2, "distances_Å": {"Co–F": 1.741}, "Hirshfeld_charge_e": -0.33, "Hirshfeld_spin": 0.12}], "angles_degrees": {"F–Co–F": [180]}, "zero_point_energy_eV": 0.104, "harmonic_wavenumbers_cm⁻¹": "163 164 599 753", "atoms_Å": "Co 0.000 0.000 0.000; F 1.629 -0.149 0.598; F -1.629 0.148 -0.597"}}, {"species": "CoF2⁺", "spin": "quintet", "⟨S²⟩_in_ωB97M-V": 6.01, "spins_relaxed": ["singlet", "triplet", "quintet", "septet"], "starts_relaxed": {"by the learned potential": 52, "by DFT": 10}, "in_ωB97X-D3(BJ)": {"parts": [{"part": "Co", "count": 1, "Hirshfeld_charge_e": 1.18, "Hirshfeld_spin": 3.23}, {"part": "F", "count": 2, "distances_Å": {"Co–F": 1.662}, "Hirshfeld_charge_e": -0.09, "Hirshfeld_spin": 0.38}], "angles_degrees": {"F–Co–F": [178]}, "zero_point_energy_eV": 0.11, "harmonic_wavenumbers_cm⁻¹": "64 66 739 913", "atoms_Å": "Co 0.000 0.000 0.000; F 1.544 -0.158 0.596; F -1.563 0.153 -0.544"}}, {"species": "CoF2⁻", "spin": "triplet", "⟨S²⟩_in_ωB97M-V": 2.07, "spins_relaxed": ["singlet", "triplet", "quintet"], "starts_relaxed": {"by the learned potential": 36, "by DFT": 13}, "in_ωB97X-D3(BJ)": {"parts": [{"part": "Co", "count": 1, "Hirshfeld_charge_e": -0.13, "Hirshfeld_spin": 1.91}, {"part": "F", "count": 2, "distances_Å": {"Co–F": 1.815}, "Hirshfeld_charge_e": -0.44, "Hirshfeld_spin": 0.05}], "angles_degrees": {"F–Co–F": [180]}, "zero_point_energy_eV": 0.087, "harmonic_wavenumbers_cm⁻¹": "158 162 477 607", "atoms_Å": "Co 0.000 0.000 0.000; F 1.543 0.739 -0.606; F -1.544 -0.738 0.605"}}], "notes_on_the_results": {"doubts": ["In the reference determinant of CCSD(T), CoF2⁻ is a mixture of spins (⟨S²⟩ is 2.35, against 2.00 for a pure triplet), which makes CCSD(T) and B2GP-PLYP-D3(BJ) less sure.", "The methods disagree on the spin of CoF: the quintet is lower in B2GP-PLYP-D3(BJ), by up to 0.10 eV. The relaxed CoF is taken as the triplet in every method.", "In ωB97M-V, CoF is a mixture of spins (⟨S²⟩ is 2.34, against 2.00 for a pure triplet), and no energy is corrected for that.", "In the reference determinant of CCSD(T), CoF2⁻ at the neutral's structure is a mixture of spins (⟨S²⟩ is 2.32, against 2.00 for a pure triplet), which makes CCSD(T) and B2GP-PLYP-D3(BJ) less sure."]}, "run_times": ["ωB97X-D3(BJ) relaxations of a neutral species, with its vibrations, and its single points in four functionals and with spin–orbit coupling, and its ions at that structure, its Hartree–Fock orbitals and its dipole in small fields, in PySCF, 3 runs (1 to 3 atoms): 14 to 444 s each on 4 vCPUs (AMD EPYC).", "CCSD(T) in a quadruple-zeta basis, in PySCF, 9 runs (2 to 3 atoms): 43 to 389 s each on 8 vCPUs (AMD EPYC, Intel Xeon).", "search over the ions' shapes, conformers and spins, with the learned potential OrbMol-v2 (3 atoms): 17 s on 4 vCPUs (AMD EPYC).", "ωB97X-D3(BJ) relaxations of a cation, with its vibrations, and its single points in four functionals and with spin–orbit coupling, in PySCF, 3 runs (1 to 3 atoms): 10 to 218 s each on 4 vCPUs (AMD EPYC, Intel Xeon).", "ωB97X-D3(BJ) relaxations of an anion, with its vibrations, and its single points in four functionals and with spin–orbit coupling, in PySCF, 3 runs (1 to 3 atoms): 13 to 367 s each on 4 vCPUs (AMD EPYC).", "CCSD(T) in a quadruple-zeta basis, in PySCF, 3 runs (1 atoms): 7 to 8 s each on 4 vCPUs (AMD EPYC)."]}